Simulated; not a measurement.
{"formula": "KCl", "space_group": "Fm-3m", "property": "a first look at the mean thermal expansion and, from orthorhombic up, each axis's", "method": {"name": "quasi-harmonic phonons in a learned potential, starting from the crystal as relaxed in r²SCAN+rVV10", "program": "the learned potential PET-MAD", "settings": {"potential": "PET-MAD"}, "run_in": "PET-MAD", "by_quantity": ["bulk modulus: PET-MAD, Reuss's bound at 300 K, on a structure that the potential relaxed and DFT didn't", "Grüneisen parameter, linear thermal expansion: PET-MAD, quasi-harmonic to first order, on a structure that the potential relaxed and DFT didn't, at 300 K", "heat capacity: PET-MAD, quasi-harmonic to first order, at constant pressure, on a structure that the potential relaxed and DFT didn't, at 300 K"], "in_general": "The potential, not DFT, relaxes the crystal, whose phonons are calculated with it pulled and pushed. Grüneisen's relation gives the expansion, at the volume of 0 K. A potential's phonons can change erratically with strain. Which axis expands most is often wrong. The potential gives the forces and stresses. Our own scripts relax the crystal and take its compliance and force constants by finite differences, phonopy interpolates those, and the scripts sum over the modes.", "caveats": ["This first-order formula was chosen here over the full quasi-harmonic one because it matched measured expansions better, and this crystal may have been among those compared."]}, "structure": {"cell": {"a": 6.234}, "sites": [["K", "4a", 0, 0, 0], ["Cl", "4b", 0.5, 0.5, 0.5]], "relaxed_in": "r²SCAN+rVV10", "starting_structure": "a measured one from the Crystallography Open Database"}, "values": {"mean_linear_thermal_expansion_at_300_K_by_a_learned_potential_in_10⁻⁶/K": 35.0, "mean_linear_thermal_expansion_from_300_to_1000_K_by_a_learned_potential_in_10⁻⁶/K": null, "mean_Grüneisen_parameter_at_300_K_by_a_learned_potential": 1.48, "thermal_pressure_coefficient_at_300_K_by_a_learned_potential_in_MPa/K": 1.9, "Reuss_bulk_modulus_at_300_K_by_a_learned_potential_in_GPa": "16.2 (and 19.0 at 0 K without vibrations)", "heat_capacity_at_constant_pressure_at_300_K_by_a_learned_potential_in_J/(K·mol_of_atoms)": 25.4, "thermal_expansion_along_a_at_300_K_by_a_learned_potential_in_10⁻⁶/K": 35.0, "thermal_expansion_along_b_at_300_K_by_a_learned_potential_in_10⁻⁶/K": 35.0, "thermal_expansion_along_c_at_300_K_by_a_learned_potential_in_10⁻⁶/K": 35.0}, "notes_on_the_results": {"notes": ["Thermal expansion, quasi-harmonic to first order, in the learned potential PET-MAD, which learned r²SCAN. The potential itself relaxed the crystal, to 31.05 Å³ per atom, and every value here is for that structure, which DFT didn't relax. The phonons are on a dense mesh, with the crystal pulled and pushed a little. It leaves out electrons, spins, defects, melting and other changes of phase, and any anharmonicity beyond the modes' shift with strain.", "At 300 K the mean linear coefficient is 35.0 × 10⁻⁶/K. The mean coefficient is 27.0 at 100 K, 33.5 at 200 K, 35.5 at 400 K and 35.7 at 500 K. By 700 K its mean length has changed by over 1.7%, beyond which this first-order theory isn't trusted. At face value, and if the crystal stays solid, it gives an average of 35.8 from 300 to 1000 K, which isn't counted as a result. The modes and the stiffness are kept as at 0 K, so a real crystal's coefficient usually rises further when hot.", "At 300 K the coefficient is the mean Grüneisen parameter, 1.48, times the heat capacity, 1.28 J/(K cm³), over three times the bulk modulus, 18.1 GPa by Reuss's bound, all at the volume that zero-point motion gives at 0 K. The first two multiply to the thermal pressure coefficient, by which the pressure rises at fixed volume: 1.90 MPa/K.", "The lowest third of the modes, at 78 cm⁻¹ on average and with 57% of their kinetic energy on K, have a Grüneisen parameter of 0.73, and add 5.8 × 10⁻⁶/K to the mean coefficient. For the middle third (124 cm⁻¹, 51% on Cl) those are 1.75 and 13.8, and for the highest (155 cm⁻¹, 56% on Cl) 1.99 and 15.4.", "Zero-point motion changes the static crystal's volume by +1.01%, and warming to 300 K by a further +2.37%. That takes the bulk modulus from the static crystal's 19.0 GPa to 16.2. The heat capacity at 300 K is 24.2 J/(K·mol of atoms) at constant volume, and 25.4 at constant pressure."]}, "run_times": {"this_calculation": ["The learned potential PET-MAD, relaxation (2 atoms): 16 s on 4 vCPUs (AMD EPYC).", "The learned potential PET-MAD, relaxation, and quasi-harmonic phonons in supercells (2-atom unit cell): 42 s on 4 vCPUs (AMD EPYC).", "Together these used 3.9 vCPU-minutes."]}}